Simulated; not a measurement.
{"formula": "Al2Se3", "space_group": "Cc", "property": "point defect", "of": {"defect": "interstitial Al"}, "method": {"name": "r²SCAN+rVV10 supercell at one k-point, searched from several starting structures in PBEsol, corrected for its size, and set against HSE06's band edges", "program": "VASP 6.6.1, with our DFT code for the band edges and the permittivity, and pydefect 0.10.1 for the correction"}, "notes": ["Charges from +3 to −1 were calculated, in a supercell of 50 atoms whose images lie 10.8 Å apart. There, at one mean-value k-point, away from Γ, VASP relaxed 15 defect structures with PBEsol, and then, with r²SCAN+rVV10, the best at each charge that the defect held. A relaxation stops, often at its first step in the second functional, once it is predicted to gain under 4 meV more in the first or 8 meV in the second, and that gain is counted. One that runs out of steps may have up to 50 meV left. The size correction (after Kumagai and Oba) uses a static permittivity of 7.6 to 8.9 by axis.", "The remaining notes are on the crystal's structure and ground state.", "A crystal with this formula and space group has been made, but this one began from another, predicted structure, and needn't have the same arrangement of atoms.", "The gap in r²SCAN+rVV10 is typically 20 to 30% too narrow, by our tests."], "caution": "Some of these results are doubtful; see the notes after them.", "values": {"host_band_gap_eV": 2.97, "stable_charges": [3, 1, 0, -1], "transition_levels": [{"charges": "+3/+1", "above_valence_band_eV": 1.27, "below_conduction_band_eV": 1.7}, {"charges": "+1/0", "above_valence_band_eV": 2.61, "below_conduction_band_eV": 0.35}, {"charges": "0/-1", "above_valence_band_eV": 2.68, "below_conduction_band_eV": 0.29}], "formation_energy_with_fermi_level_at_valence_band_top_eV": {"+3": -2.48, "+2": -1.01, "+1": 0.06, "0": 2.67, "-1": 5.35}, "formation_energy_with_fermi_level_in_mid_gap_eV": 1.54, "growth_for_these_energies": {"favours_the_defect": "most", "chemical_potentials_from_elements_at_0_K_eV": {"Al": 0.0}, "in_equilibrium_with": ["elemental Al"]}, "opposite_growth": {"chemical_potentials_from_elements_at_0_K_eV": {"Al": -2.48}, "in_equilibrium_with": ["elemental Se"], "adds_to_formation_energy_eV": 2.48}, "unpaired_electrons": {"+3": 0, "+1": 0, "0": 1, "-1": 0}, "capture_of_a_carrier": {"charge_before": 3, "captures": "electron", "zero_phonon_line_eV": 1.49, "relaxation_energy_eV": 0.48, "mean_phonon_energy_meV": 17, "huang_rhys_factor": 28.2, "classical_barrier_to_nonradiative_capture_eV": 0.53, "emission_peak_if_radiative_eV": 1.01, "emission_width_at_300_K_eV": 0.38}}, "structure": {"cell": {"a": 6.68, "b": 11.725, "c": 6.656, "beta": 108.64}, "sites": [["Al", "4a", 0, 0.0847, 0], ["Al", "4a", 0.0314, 0.2525, 0.5026], ["Se", "4a", 0.1352, 0.4152, 0.3644], ["Se", "4a", 0.1457, 0.2542, 0.8877], ["Se", "4a", 0.1586, 0.0792, 0.3837]], "relaxed_in": "r²SCAN+rVV10", "starting_structure": "a calculated one from the Alexandria database"}, "ground_state": {"method": "r²SCAN+rVV10", "program": "our DFT code", "energy_above_hull_meV_per_atom": 5, "magnetic_order": "none"}, "notes_on_the_results": {"notes": ["Aligned by the mean electrostatic potential, HSE06's valence-band top lies 0.35 eV below r²SCAN+rVV10's, and its conduction-band bottom 0.14 eV above r²SCAN+rVV10's, whose gap is 2.48 eV with the supercell's settings. Unless it is said below, a deep level stays put while those edges move, so its depth changes by that edge's shift.", "The level (+3/+1) takes more than one electron at once (negative U), and there the charge +2 lies 0.21 eV higher.", "At a charge of +3, it has 4 Se at 2.38 to 2.45 Å. At a charge of +1, it has 3 Se at 2.42 to 2.48 Å and 3 Al at 2.76 to 2.89 Å. At a charge of 0, with one unpaired electron and 61% of the atoms' spin on four Al and two Se, it has 3 Se at 2.44 to 2.53 Å and 3 Al at 2.62 to 2.81 Å. At a charge of −1, it has 3 Se at 2.43 to 2.61 Å and 3 Al at 2.53 to 2.70 Å.", "At a charge of +3 the defect can capture an electron from the conduction-band bottom, which frees 1.49 eV. The atoms then move, by 4.6 amu^½ Å in mass-weighted distance, and give 0.48 eV to phonons, so the emission peaks at 1.01 eV. Of that relaxation, 0.08 eV is the correction for the cell's size, mostly for the ions' polarisation beyond it. The motion and its forces are only those within the cell. By the forces that set off that motion, the phonons' mean energy is 17 meV, and so the Huang–Rhys factor is 28. That makes the band 0.21 eV wide at half its height in the cold, and 0.38 eV at 300 K. The two states' parabolas cross 0.53 eV up, which is the classical barrier to capture without light. Any error in HSE06's gap passes into these energies. This capture is at the level (+3/+2), 1.47 eV above the valence-band top and 1.49 eV below the conduction-band bottom. That isn't among the levels above, since the state at a charge of +2 misses being stable by 0.21 eV where it comes nearest. In that state, with one unpaired electron and 57% of the atoms' spin on one Al and two Se, it has 4 Se at 2.42 to 2.70 Å. Stiff modes rule the phonons' mean energy, so the Huang–Rhys factor is a lower bound. In our tests in GaN, this method's emission peaks were 0.15 to 0.9 eV too low.", "With the Fermi level less than 0.83 eV above the valence-band top its energy is below zero, so it would form until it had pushed the Fermi level back.", "The size correction reaches 2.4 eV, so the energy at a charge of +3 is less sure. The charge 0 is stable by only 0.03 eV, which is within this method's error, so it may not be stable at all. Each charge's spin was chosen at a k-point that splits degenerate levels, and in PBEsol unless another came close there, so a higher one may be the true one. Only its likeliest places were calculated, so a lower one may have been missed. Only the nearest neighbours are listed, so longer bonds may be left out. HSE06 often makes so wide a gap too narrow, by a few tenths of an eV or, in the widest, by over 2 eV, so levels may lie further from one edge or both than is given, and one just inside the true gap may be missed. The edges' error also passes into the formation energies of charged states, and of those with a shallow or localised carrier.", "The remaining notes are on the crystal's structure and ground state.", "The crystal lies 5 meV per atom above another structure of this formula, one built by analogy with a form of GaCrSe₃, in space group Pnma."], "on_the_method": {"known_error": "This sort of defect wasn't checked systematically, but donors' levels deeper than 0.1 eV were 0.4 eV from measured ones on average, and anion vacancies' 0.6 eV; formation energies were 0.5 eV off for Schottky and Frenkel pairs, nearly all in halides, and a like calculation of neutral oxygen vacancies was 0.8 eV off."}}, "run_times": {"this_property": ["Our DFT code, r²SCAN single point, 2 runs (10 atoms): 12 s (36 k-points) and 28 s (180 k-points) on 4 vCPUs (AMD EPYC).", "Our DFT code, r²SCAN single point with band energies (10 atoms, 36 k-points, bands at 97 k-points): 10 s on 16 vCPUs (AMD EPYC).", "Our DFT code, r²SCAN single point with band energies, 2 runs (10 atoms): 12 s (36 k-points, bands at 11 k-points) and 21 s (80 k-points, bands at 4 k-points) on 4 vCPUs.", "Our DFT code, HSE06 single point (10 atoms, 36 k-points): 47 s on 16 vCPUs (Intel Xeon).", "Our DFT code, r²SCAN DFPT Γ-point phonons, permittivity and Born charges with their ground state (10 atoms, 4×4×4 k-mesh, further k-points of its own for the field's response): 72 s on 16 vCPUs (Intel Xeon).", "pydefect, finite-size charge corrections, 19 runs: 2 to 3 s each on 4 vCPUs (AMD EPYC), summing to 44 s.", "Its runs, timed or not, include those on the perfect crystal, and any on an element, but not those behind its hull of competing phases."]}}